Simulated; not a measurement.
{"formula": "CuAt2O6", "space_group": "P2_1", "property": "electric field gradients and quadrupole couplings", "method": {"name": "r²SCAN+U (U = 3 eV on Cu)", "program": "dft", "known_error": "In our tests on 74 crystals, none a known magnet or with a U, 83 quadrupole couplings lay typically 10% from the measured ones, but small ones can be far off, and in four salts with nearly degenerate d orbitals Fe's Mössbauer splittings were mostly 1.6 to 3 times too large."}, "notes": ["The gradients are for atoms at rest. Vzz is the tensor's principal value of largest size. A coupling is the size of eQVzz/h, for the isotope's tabulated quadrupole moment Q (Stone, IAEA, INDC(NDS)-0833, 2021). A site's number counts its element's sites in the structure's order.", "Spin–orbit coupling is left out, which can move the gradients at and beside At. In our tests it moved some heavy elements' by next to nothing, and Bi's in Bi₂Se₃ by over half.", "We haven't compared a gradient at At1 and At2 with measurement, so the known error doesn't cover it.", "The gradients are those of the magnetic state, whose order, uneven filling of the orbitals or slight distortion can give a site a gradient or an asymmetry that the structure's symmetry forbids. Where it makes a site's atoms differ, the largest is given. An NQR line leaves out the hyperfine field of that order, which would split it.", "The remaining notes are on the crystal's structure and ground state.", "Nearly all the compounds of At from which the hull is built are copies of like elements' compounds, so a missing competing phase is likelier than usual.", "Spin–orbit coupling, left out unless a result names it, is strong in At. In our r²SCAN tests it raised four astatides' formation energies by 0.2 eV per At atom, lowered KAtF₄'s by as much, and narrowed the astatides' gaps by up to 0.9 eV.", "In our tests on ten oxides and oxychlorides of divalent Cu, the gap in r²SCAN with a U missed measured ones by 0.4 eV on average, and was from 1.0 too narrow to 0.4 too wide.", "With spin–orbit coupling a gap in r²SCAN+U is usually too narrow, so it needn't be nearer the real one than the gap without.", "r²SCAN+U can choose the wrong magnetic order, or give one to a crystal that really has none."], "caution": "Some of these results are doubtful; see the notes after them.", "structure": {"cell": {"a": 5.548, "b": 4.932, "c": 9.233, "beta": 95.85}, "sites": [["Cu", "2a", 0.2177, 0, 0.245], ["At", "2a", 0.26, 0.0282, 0.8986], ["At", "2a", 0.2629, 0.5472, 0.5675], ["O", "2a", 0.0027, 0.7915, 0.6149], ["O", "2a", 0.1026, 0.3121, 0.7609], ["O", "2a", 0.1209, 0.1904, 0.0651], ["O", "2a", 0.3636, 0.8025, 0.4151], ["O", "2a", 0.4375, 0.7332, 0.0784], ["O", "2a", 0.5131, 0.2302, 0.2815]], "relaxed_in": "r²SCAN+U (U = 3 eV on Cu)", "starting_structure": "a guess, made by putting other elements into another crystal's structure, with its cell estimated from like compounds, by learned potentials and a fit to DFT's volumes"}, "values": {"sites": {"Cu": {"Vzz_1e21_V_per_m2": -18.4, "asymmetry": 0.07, "Vzz_axis": "at 89° to its shortest bond (to O)", "isotope": "63Cu", "quadrupole_coupling_size_MHz": 97.7, "highest_NQR_line_MHz": 48.9}, "At1": {"Vzz_1e21_V_per_m2": -74.1, "asymmetry": 0.35}, "At2": {"Vzz_1e21_V_per_m2": -68.2, "asymmetry": 0.35}, "O1": {"Vzz_1e21_V_per_m2": 11.7, "asymmetry": 0.33, "isotope": "17O", "quadrupole_coupling_size_MHz": 7.26, "highest_NQR_line_MHz": 2.13}, "O2": {"Vzz_1e21_V_per_m2": -11.1, "asymmetry": 0.95, "isotope": "17O", "quadrupole_coupling_size_MHz": 6.88, "highest_NQR_line_MHz": 1.84}, "O3": {"Vzz_1e21_V_per_m2": 13.2, "asymmetry": 0.71, "isotope": "17O", "quadrupole_coupling_size_MHz": 8.17, "highest_NQR_line_MHz": 2.27}, "O4": {"Vzz_1e21_V_per_m2": 11.2, "asymmetry": 0.66, "isotope": "17O", "quadrupole_coupling_size_MHz": 6.95, "highest_NQR_line_MHz": 1.94}, "O5": {"Vzz_1e21_V_per_m2": 15.1, "asymmetry": 0.42, "isotope": "17O", "quadrupole_coupling_size_MHz": 9.33, "highest_NQR_line_MHz": 2.71}, "O6": {"Vzz_1e21_V_per_m2": 10.7, "asymmetry": 0.73, "isotope": "17O", "quadrupole_coupling_size_MHz": 6.61, "highest_NQR_line_MHz": 1.83}}}, "ground_state": {"method": "r²SCAN+U", "program": "dft", "energy_above_hull_meV_per_atom": 0, "magnetic_order": "antiferromagnetic"}, "notes_on_the_results": {"notes": ["Among the atoms of Cu, Vzz lies along 2 different directions.", "By Löwdin's projections, Cu's d orbitals hold 9.24 electrons, and dxy + dx²−y² − (dxz + dyz)/2 − dz² is −0.68, with z along the axis of Vzz. These counts move charge from anions to cations, so they compare only between sites with like neighbours, and to about 0.03 electron. A positive imbalance makes Vzz more positive, but uneven p orbitals, which aren't counted, often outweigh it.", "Where the asymmetry is near 1, Vzz's sign and axis say little.", "The remaining notes are on the crystal's structure and ground state.", "The electrons with a U may settle in several states, and this is the lowest that a search found in this cell.", "The ground state's band edges weren't searched for again with spin–orbit coupling, so its gap with that may be too wide."]}, "run_times": {"this_property": ["r²SCAN+U single point with electric field gradients (36 atoms, 84 k-points, spin-polarised): 4.2 min on 16 vCPUs (Intel Xeon).", "r²SCAN+U single point (36 atoms, 84 k-points, spin-polarised): 4.8 min on 16 vCPUs (Intel Xeon).", "Together these used 2.4 vCPU-hours."]}}